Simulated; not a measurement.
{"subject": "a clean grain boundary", "material": "Cu (fcc)", "boundary": "Σ25 (710)[001] symmetric tilt boundary", "method": "Plane-wave PAW DFT in our DFT code, at 0 K, without vibrations or spin–orbit coupling. The cell is a periodic bicrystal of 90 atoms, with two equivalent boundaries about 12 Å apart. r²SCAN relaxed its atoms (to 0.01 eV/Å, from a shaken start in place of the program's test for saddles) and its third vector, with the other two held at r²SCAN's bulk lattice. The boundary's energy is the bicrystal's excess over the perfect crystal, on the same k-points in the plane. The work of separation is the energy to part one boundary into two faces in the same repeat, so it has no plastic work and no larger reconstruction. The faces are as the cut leaves them, and may keep part of the boundary. r²SCAN relaxed the faces on a coarser mesh, and their energy is on the bicrystal's. The values in PBEsol and RPBE are single points on r²SCAN's structures, scaled evenly to each method's own bulk volume. The bicrystal's mesh has 72 k-points, a Gaussian smearing of 0.15 eV is extrapolated to none, and the smooth cutoff's middle is 450 eV in r²SCAN, 450 eV in PBEsol and 450 eV in RPBE. The search for lower electronic states was on for these energies.", "search": "Potentials only proposed the structures. 5,197 trials, many with annealing, varied the grains' slide and the boundary's number of atoms, in repeats of up to 2 coincidence cells. Most ran on the learned potential NEP89, and the learned potential PET-MAD ranked the best. The first two searches, which were independent, ended on the same energy. r²SCAN relaxed 6 candidates, and this is the lowest that ended soundly, or the simplest within 0.003 J/m² plus 0.7% of it. The cut is the weakest that the potential found among 93 flat and wavy ones.", "lab_check": "This sort missed its lab check, of clean boundaries in metals. The median of three of our higher-energy boundaries stood for a polycrystal. The energies were measured hot, and ours are at 0 K. Works of separation are unchecked.", "our_tests": "These are of samples from all our crystals. Of 62 boundaries searched again, about three times as long and from other seeds, 4 fell by 3 to 5% in energy and no other by over 1%. In 30, grains 1.7 times as thick changed the energy by 1.3% on average (at most 6.5%), and the excess volume by 0.03 Å (10% of its mean). Relaxing 13 again, with no symmetry and the program's own tolerances and test for saddles, left 12 within 0.5%, while one grain of the other transformed. On six, VASP's r²SCAN was within 3% of our DFT code's in the work of separation, and in the energy within 4%, or 0.003 J/m² for a twin of 0.02.", "doubts": ["Some of these results are doubtful; see the notes after them."], "geometry": {"relation": "The upper grain is the lower one turned by 180° about the boundary's normal.", "disorientation_deg": 16.3, "lower_grain's_directions": {"x": "[001]", "y": "[1-70]"}, "r²SCAN_lattice_constants_A": [3.576, 3.576, 3.576], "in_series": ["symmetric tilt about [001], at 16.3° (the tilt angle, which is 0° on (100))"]}, "boundary_energy_J_m2": {"r²SCAN": 0.835, "PBEsol": 0.874, "RPBE": 0.686}, "work_of_separation_J_m2": {"r²SCAN": 2.86, "PBEsol": 3.0, "RPBE": 1.99}, "agreement": "The methods agree on the sign of the boundary's energy, and span 23% of r²SCAN's value. The methods agree on the sign of the work of separation, and span 35% of r²SCAN's value.", "r²SCAN_form": {"about": "A bond joins atoms within 3.05 Å. An atom is disturbed if its nearest shells, of twelve or more atoms, lie, as a root mean square, over a tenth of the shortest bond from their places in either grain. A hole's radius is the distance from its middle to the nearest nucleus. Counts are for one boundary.", "excess_volume_A3_per_A2": 0.14, "repeat_in_coincidence_cells": 1, "repeat's_area_A2": 45.2, "the_boundary's_plane_is": "a mirror", "disturbed_atoms_per_nm2": 31.0, "net_bonds_missing_per_nm2": 4.4, "bonds_cut_in_separation_per_nm2": 61.9, "shortest_distances_A": {"bicrystal": {"Cu–Cu": 2.32}, "bulk": {"Cu–Cu": 2.53}}, "roomiest_hole's_radius_A": {"bicrystal": 2.04, "bulk": 1.79}}, "r²SCAN_sites": {"about": "The 12 most disturbed of the boundary's unlike sites, and then the bulk's.", "columns": ["element", "height_over_the_boundary_A", "in_each_repeat", "bonds", "shortest_bond_A", "mean_bond_A", "voronoi_volume_A3", "bader_charge_e"], "rows": [["Cu", 1.16, 2, 10, 2.32, 2.49, 11.9, -0.05], ["Cu", 0.0, 1, 10, 2.36, 2.39, 10.5, -0.07], ["Cu", 0.0, 1, 14, 2.57, 2.8, 14.7, 0.12], ["Cu", 1.52, 2, 12, 2.36, 2.54, 11.5, 0.02], ["Cu", 0.0, 1, 12, 2.57, 2.62, 12.7, 0.01], ["Cu", 0.0, 1, 12, 2.46, 2.49, 11.0, 0.0], ["Cu", 0.0, 1, 12, 2.5, 2.55, 11.7, 0.0], ["Cu", 2.25, 2, 12, 2.34, 2.59, 12.1, -0.01], ["Cu", 0.0, 1, 12, 2.49, 2.52, 11.3, 0.0], ["Cu", 2.76, 2, 12, 2.42, 2.55, 11.6, -0.01], ["Cu", 1.91, 2, 12, 2.42, 2.58, 12.0, 0.0], ["Cu", 1.83, 2, 12, 2.48, 2.55, 11.7, 0.01], ["Cu", "bulk", null, 12, 2.53, 2.53, 11.4, 0.0]]}, "r²SCAN_other_forms": [{"repeat_in_coincidence_cells": 2, "boundary_energy_J_m2": 0.847, "excess_volume_A3_per_A2": 0.12}, {"repeat_in_coincidence_cells": 1, "boundary_energy_J_m2": 0.876, "excess_volume_A3_per_A2": 0.16}], "r²SCAN_structure": {"about": "The relaxed bicrystal, in Cartesian Å. One boundary lies at z = 11.52, and the other at about 0.", "cell": [[3.576, 0.0, 0.0], [0.0, 12.642, 0.0], [0.0, 0.0, 23.046]], "atoms": ["Cu 1.79 0.04 0.00", "Cu 0.00 10.96 0.00", "Cu 1.79 9.20 0.00", "Cu 0.00 7.41 0.00", "Cu 1.79 5.56 0.00", "Cu 0.00 3.71 0.00", "Cu 1.79 2.12 1.16", "Cu 0.00 0.32 1.52", "Cu 1.79 11.05 1.74", "Cu 0.00 9.27 1.79", "Cu 1.79 7.50 1.83", "Cu 0.00 5.79 1.91", "Cu 1.79 4.19 2.25", "Cu 0.00 2.43 2.76", "Cu 1.79 0.54 3.14", "Cu 0.00 11.31 3.40", "Cu 1.79 9.47 3.57", "Cu 0.00 7.73 3.70", "Cu 1.79 6.08 3.87", "Cu 0.00 4.43 4.13", "Cu 1.79 2.67 4.45", "Cu 0.00 0.81 4.78", "Cu 1.79 11.56 5.08", "Cu 0.00 9.73 5.33", "Cu 1.79 7.98 5.56", "Cu 0.00 6.32 5.76", "Cu 1.79 4.66 5.97", "Cu 0.00 2.92 6.19", "Cu 1.79 1.08 6.45", "Cu 0.00 11.83 6.74", "Cu 1.79 9.97 7.08", "Cu 0.00 8.22 7.40", "Cu 1.79 6.56 7.65", "Cu 0.00 4.91 7.83", "Cu 1.79 3.18 7.95", "Cu 0.00 1.34 8.12", "Cu 1.79 12.10 8.38", "Cu 0.00 10.21 8.76", "Cu 1.79 8.45 9.27", "Cu 0.00 6.86 9.61", "Cu 1.79 5.14 9.70", "Cu 0.00 3.37 9.74", "Cu 1.79 1.59 9.78", "Cu 0.00 12.32 10.00", "Cu 1.79 10.52 10.36", "Cu 1.79 12.60 11.52", "Cu 0.00 1.68 11.52", "Cu 1.79 3.44 11.52", "Cu 0.00 5.23 11.52", "Cu 1.79 7.08 11.52", "Cu 0.00 8.94 11.52", "Cu 1.79 10.52 12.68", "Cu 0.00 12.32 13.04", "Cu 1.79 1.59 13.26", "Cu 0.00 3.37 13.31", "Cu 1.79 5.14 13.35", "Cu 0.00 6.86 13.43", "Cu 1.79 8.45 13.78", "Cu 0.00 10.21 14.28", "Cu 1.79 12.10 14.66", "Cu 0.00 1.34 14.92", "Cu 1.79 3.18 15.10", "Cu 0.00 4.91 15.22", "Cu 1.79 6.56 15.40", "Cu 0.00 8.22 15.65", "Cu 1.79 9.97 15.97", "Cu 0.00 11.83 16.31", "Cu 1.79 1.08 16.60", "Cu 0.00 2.92 16.86", "Cu 1.79 4.66 17.08", "Cu 0.00 6.32 17.28", "Cu 1.79 7.98 17.49", "Cu 0.00 9.73 17.71", "Cu 1.79 11.56 17.97", "Cu 0.00 0.81 18.26", "Cu 1.79 2.67 18.60", "Cu 0.00 4.43 18.92", "Cu 1.79 6.08 19.17", "Cu 0.00 7.73 19.35", "Cu 1.79 9.47 19.47", "Cu 0.00 11.31 19.64", "Cu 1.79 0.54 19.91", "Cu 0.00 2.43 20.28", "Cu 1.79 4.19 20.79", "Cu 0.00 5.79 21.14", "Cu 1.79 7.50 21.22", "Cu 0.00 9.27 21.26", "Cu 1.79 11.05 21.31", "Cu 0.00 0.32 21.53", "Cu 1.79 2.12 21.89"]}, "notes_on_the_results": {"doubts": ["Few or none of the search's random starts led straight to this form, so a lower one may well exist.", "The grains are distorted even in their middles (an atom's neighbours lie up to 0.13 Å from their places), so the two boundaries interact. ", "Its other forms may differ from it only in their grains' thickness."]}, "run_times": ["search for the boundary's low forms, on the learned potential NEP89 (in LAMMPS) and the learned potential PET-MAD, 4 runs: 920 to 1,346 s each on 16 vCPUs (AMD EPYC, Intel Xeon).", "r²SCAN relaxation of the bulk, in our DFT code (1 atoms): 13 s on 16 vCPUs (AMD EPYC).", "r²SCAN relaxation of one form of the boundary, with single points of it and of the perfect crystal, in our DFT code, 3 runs (90 to 94 atoms): 274 to 324 s each on 16 vCPUs (AMD EPYC).", "r²SCAN relaxation of one form of the boundary, with single points of it and of the perfect crystal, in our DFT code, 3 runs (182 atoms): 446 to 504 s each on 32 vCPUs (AMD EPYC).", "r²SCAN single points of the bicrystal and the perfect crystal, in our DFT code, 2 runs (48 to 90 atoms): 896 to 1,021 s each on 16 vCPUs (AMD EPYC).", "search for the weakest cut, on the learned potential PET-MAD (90 atoms): 83 s on 16 vCPUs (AMD EPYC).", "r²SCAN relaxation and single point of the cleaved cell, in our DFT code (90 atoms): 1,173 s on 32 vCPUs (Intel Xeon).", "PBEsol relaxation of the bulk, in our DFT code (1 atoms): 12 s on 16 vCPUs (AMD EPYC).", "PBEsol single points of the bicrystal and the perfect crystal, in our DFT code (46 atoms): 565 s on 16 vCPUs (AMD EPYC).", "PBEsol single point of the cleaved cell, in our DFT code (90 atoms): 266 s on 32 vCPUs (Intel Xeon).", "RPBE relaxation of the bulk, in our DFT code (1 atoms): 13 s on 16 vCPUs (AMD EPYC).", "RPBE single points of the bicrystal and the perfect crystal, in our DFT code (90 atoms): 344 s on 16 vCPUs (AMD EPYC).", "RPBE single point of the cleaved cell, in our DFT code (90 atoms): 473 s on 32 vCPUs (Intel Xeon).", "r²SCAN single points of the bicrystal and the perfect crystal, in our DFT code (182 atoms): 2,465 s on 32 vCPUs (Intel Xeon)."]}